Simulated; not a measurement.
{"formula": "CaMg2Al2N4", "space_group": "Cm", "property": "effective masses", "method": {"name": "r²SCAN without spin–orbit coupling or phonons, as the bare bands' conductivity masses, averaged over each edge's carriers at 300 K", "program": "The DFT code and BoltzTraP2 26.3.1", "known_error": "In our tests against HSE06 with spin–orbit coupling, r²SCAN's mean masses were 8% off for the electrons of 12 semiconductors and 13% off for the holes of nine, which were mostly too light."}, "notes": ["A carrier's mass is the harmonic mean over directions.", "The distance to the next band is the least at one k-point, among the states within 0.1 eV of the edge.", "Coordinates of k are in the reciprocal axes of the conventional cell.", "The remaining notes are on the crystal's structure and ground state.", "The gap in r²SCAN is typically 20 to 30% too narrow, by our tests."], "caution": "The crystal's structure or ground state is in some doubt; see the notes after the results.", "structure": {"cell": {"a": 11.291, "b": 3.264, "c": 8.027, "beta": 133.36}, "sites": [["Ca", "2a", 0, 0, 0], ["Mg", "2a", 0.1978, 0, 0.8375], ["Mg", "2a", 0.6685, 0, 0.4817], ["Al", "2a", 0.412, 0, 0.6134], ["Al", "2a", 0.8458, 0, 0.2077], ["N", "2a", 0.2853, 0, 0.6865], ["N", "2a", 0.4304, 0, 0.1884], ["N", "2a", 0.6258, 0, 0.9077], ["N", "2a", 0.8577, 0, 0.4523]], "relaxed_in": "r²SCAN", "starting_structure": "a calculated one, made by putting other elements into a structure from the Materials Project or the Crystallography Open Database and relaxing it with the learned potential PET-OMat"}, "values": {"electron_mass_mₑ": 0.33, "electron_masses_by_direction_mₑ": {"at 22° from [101]": 0.3, "along b": 0.35, "at 4° from [10−1]": 0.37}, "electron_density_of_states_mass_mₑ": 0.33, "effective_density_of_conduction_states_at_300_K_per_cm3": 4.7e+18, "conduction_bottom_at": "Γ", "distance_to_the_next_conduction_band_eV": 1.32, "hole_mass_mₑ": 1.2, "hole_masses_by_direction_mₑ": {"at 2° from the normal to the ab plane": 0.78, "at 2° from a": 1.6, "along b": 2.1}, "hole_density_of_states_mass_mₑ": 2.0, "effective_density_of_valence_states_at_300_K_per_cm3": 7.3e+19, "valence_top_at": "near k = (0, 0.14, 0)", "distance_to_the_next_valence_band_eV": 0.35}, "ground_state": {"method": "r²SCAN", "program": "dft", "energy_above_hull_meV_per_atom": 8, "magnetic_order": "none"}, "notes_on_the_results": {"notes": ["The remaining notes are on the crystal's structure and ground state.", "The crystal lies 8 meV per atom above another structure of this formula, one from our own calculations in space group P4/m."]}, "run_times": {"this_property": ["r²SCAN single point with band energies, 2 runs (9 atoms, 81 k-points): 8 s (bands at 1 k-point) and 21 s (bands at 148 k-points) on 4 vCPUs (AMD EPYC).", "r²SCAN single point with band energies, 4 runs (9 atoms, 81 k-points): from 5 s (bands at 256 k-points) to 11 s (bands at 320 k-points) on 16 vCPUs (AMD EPYC), summing to 34 s.", "BoltzTraP2, band interpolation and Boltzmann transport (9 atoms, 3 bands, 654 irreducible k-points): 15 s on 4 vCPUs (Intel Xeon).", "Together these used 12 vCPU-minutes."]}}